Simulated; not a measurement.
{"material": "amorphous SiO₂/largely crystalline HfO₂ with an oxide layer of 50% Ga and 50% Tc", "family": "dipole layers between amorphous silica and largely crystalline hafnia", "design": {"dopant": "Ga", "codopant": "Tc", "share": 50}, "added_cations_1e14_per_cm2": {"Ga": 3.63, "Tc": 3.63}, "method": "Learned potentials made this structure. NEP89 quenched the two films, and PET-MAD relaxed them, and then, with every mass set to 25 u, melted the middle of the stack at 5000 K, held it at 3200 K for 4.5 ps, cooled it to 1400 K in 9 ps and then to 100 K, and relaxed it. r²SCAN at 500 eV (PAW, Γ point, dipole correction) then relaxed it for up to 12 steps, towards 0.12 eV/Å. Atoms tagged 0 stayed where the potentials put them, and those tagged 2 moved as one body. The undoped stacks' and crystalline oxides' values were calculated beforehand in the DFT code, with the same PAW files. A threshold shift is the vacuum step of a blank, which is the same stack with a layer of HfO₂, less this stack's. In trials with Tc alone, no chain of bonds joined the silica to the hafnia in 8 of 11 cells. The shift of such a cell is that of two separate faces with the oxide between them, and not of a bonded gate stack.", "check_against_measurements": "This method missed its check: for six elements, differences between mean shifts were 0.32 V off, where 0.25 was allowed and predicting no change gives 0.44. That supports a large change's direction, and not its size. The other quantities are unchecked. No measured shift was compared for Ga. No measured shift was compared for Tc.", "limits": "There is no silicon channel, gate metal or fixed charge, and the layer was put at the interface by hand. The potentials have no explicit long-range electrostatics. PET-MAD's energies favour large dipoles more than r²SCAN's do, so it probably exaggerates differences between layers. The slab's free faces can set its gap. The melt's height is fixed by an assumed volume for each oxide, which the added thickness mostly repeats.", "note": "This is one small glass. Its step scatters from glass to glass by 0.6 to 1.2 V, depending on the layer, so only the mean of many is a prediction. A state's shares are as the DFT code divides it among the atoms, and another division would give other shares.", "zero_of_the_shifts": "The blank only adds HfO₂ to HfO₂, which should shift nothing, yet its vacuum step lies 0.26 ± 0.05 V from that of the stack with no layer, for an unknown cause. So the zero of these shifts is unsure by about that much, and those from the blank were mostly more negative than the measured ones. This layer's mean shift is negative from the blank and positive from the stack with no layer, so the calculation doesn't show which way it moves a threshold.", "threshold_shift_of_all_cells_V": {"mean": -0.066, "standard_error": 0.079, "cells": 108, "mean_from_the_stack_with_no_layer": 0.228}, "left_out_of_the_mean_because": "the gap was under 0.2 eV", "r2SCAN": {"vacuum_step_hafnia_less_silica_eV": -0.453, "slab_gap_eV": 0.009, "highest_filled_state_shares": {"O": 0.95, "Si": 0.0, "Hf": 0.04, "Tc": 0.0, "Ga": 0.0}, "lowest_empty_state_shares": {"O": 0.42, "Si": 0.01, "Hf": 0.01, "Tc": 0.55, "Ga": 0.0}, "threshold_shift_V": -0.431, "largest_force_left_eV_per_angstrom": 0.334, "dopants": {"Ga": {"effective_coordination_number": 3.82, "oxygen_bond_angstrom": 1.834, "share_of_its_oxygens_on_Si": 0.5, "share_of_its_oxygens_on_Hf": 0.56}, "Tc": {"effective_coordination_number": 3.85, "oxygen_bond_angstrom": 1.727, "share_of_its_oxygens_on_Si": 0.24, "share_of_its_oxygens_on_Hf": 0.35}}, "Si_O_Si_bridges": 40, "oxygens_on_one_Si": 16, "O_O_bonds": 0}, "structure_from_the_learned_potentials": {"cell_angstrom": [10.5, 10.5, 31.0], "elements": "O Si O O O O Si O O O Si O O Si O O Si Si Si O O Si O O O Si Si O Si O O O Si O O Si Si O O Si O Si O Si O O O O Si Si O O Si O O Si O O Si O O O O O O O Si O O O Si O O O Hf O O O O O Hf O O Hf O O Hf O O O Hf O O O Hf O O O Hf O Hf O O O O O O O O O O O Hf O O Hf Hf Hf O O Hf O O Hf Hf Hf Hf Hf Hf Hf O O O Hf Hf Hf O O O O O O Hf O O O O Tc O O O O O O O O O O O O O O O O O Ga Tc Ga Ga Ga Tc Tc", "tags": "0100100010110011011101001011001101001001100010000001001000010111011011111122122211121122122121122121112221121222221121222221212221111111211112121111111111111111111111111111", "positions_angstrom": [[7.891, 5.193, 6.593], [9.299, 2.0, 10.874], [6.822, 0.282, 8.323], [1.609, 0.13, 8.274], [2.201, 1.136, 10.384], [0.536, 1.276, 6.152], [8.693, 3.921, 7.258], [8.406, 7.182, 8.295], [4.202, 0.887, 12.206], [0.491, 7.145, 8.187], [8.965, 4.68, 10.376], [7.893, 1.812, 10.098], [2.058, 3.404, 5.644], [9.74, 7.282, 9.233], [9.839, 6.043, 10.287], [6.985, 9.14, 10.332], [4.563, 2.6, 8.532], [3.46, 7.491, 11.851], [3.309, 5.147, 11.715], [7.512, 4.592, 11.062], [5.439, 8.671, 8.027], [8.434, 0.277, 13.308], [3.94, 5.146, 5.505], [1.858, 6.798, 5.914], [3.335, 5.053, 10.11], [4.308, 0.776, 6.203], [7.539, 10.036, 17.628], [9.033, 0.297, 14.786], [6.03, 9.64, 9.177], [7.02, 7.79, 6.121], [6.806, 9.515, 16.28], [1.392, 0.439, 16.498], [7.302, 1.797, 8.589], [9.53, 8.567, 10.193], [4.41, 7.724, 5.759], [0.564, 7.515, 6.591], [8.224, 8.541, 11.2], [9.622, 7.086, 5.963], [4.414, 2.258, 5.455], [4.763, 2.37, 18.138], [9.158, 1.367, 12.345], [1.221, 1.483, 9.076], [6.127, 2.892, 8.63], [3.434, 6.524, 6.241], [2.389, 1.516, 14.124], [3.928, 3.719, 7.578], [5.436, 10.142, 5.846], [4.317, 1.161, 7.795], [8.194, 6.815, 6.714], [3.628, 3.622, 5.989], [8.135, 2.38, 7.305], [2.317, 6.357, 12.204], [0.884, 2.815, 6.573], [3.536, 6.479, 7.851], [10.281, 1.37, 9.742], [1.424, 10.497, 6.652], [8.848, 4.271, 8.818], [2.868, 0.084, 5.915], [5.616, 8.594, 6.41], [9.837, 3.512, 11.095], [0.703, 9.109, 6.333], [7.722, 7.117, 11.673], [3.196, 3.754, 12.486], [4.735, 10.293, 10.001], [10.112, 3.799, 6.484], [4.2, 2.456, 10.082], [4.054, 6.354, 9.34], [1.507, 2.741, 8.089], [5.637, 6.2, 9.448], [8.589, 9.395, 12.507], [3.796, 0.981, 10.621], [3.563, 7.657, 10.243], [5.44, 6.584, 19.343], [9.948, 1.969, 17.024], [10.098, 0.65, 24.016], [8.351, 10.034, 23.729], [1.4, 5.735, 20.14], [6.599, 9.712, 25.541], [8.349, 7.31, 23.537], [8.346, 2.06, 23.529], [9.973, 5.181, 19.677], [10.066, 0.996, 21.956], [4.586, 10.102, 14.774], [4.847, 8.564, 25.118], [9.992, 6.428, 21.816], [9.171, 9.803, 17.7], [1.347, 8.566, 25.122], [1.347, 4.788, 23.731], [9.69, 3.771, 21.096], [4.847, 10.035, 23.726], [8.347, 3.311, 25.115], [6.716, 3.268, 21.141], [8.348, 4.785, 23.729], [8.628, 1.173, 19.715], [8.148, 7.293, 21.434], [3.099, 2.019, 25.485], [3.102, 7.27, 25.494], [4.926, 1.528, 19.528], [6.598, 5.899, 24.02], [6.794, 0.578, 13.553], [10.149, 9.669, 19.728], [3.289, 8.082, 20.461], [4.845, 4.787, 23.73], [6.594, 7.271, 25.489], [6.597, 2.019, 25.483], [3.092, 6.133, 22.01], [1.1, 9.541, 21.152], [4.844, 7.312, 23.534], [3.354, 0.704, 21.955], [4.845, 2.061, 23.529], [10.094, 2.018, 25.488], [1.347, 10.036, 23.728], [3.097, 0.65, 24.014], [1.344, 7.314, 23.539], [6.719, 9.593, 18.906], [8.51, 2.286, 21.414], [8.349, 8.564, 25.12], [1.51, 1.126, 21.365], [3.096, 9.712, 25.542], [1.344, 2.063, 23.532], [4.846, 3.311, 25.115], [10.099, 9.71, 25.545], [10.095, 7.268, 25.497], [1.503, 7.483, 21.219], [10.097, 5.901, 24.023], [2.632, 4.315, 19.61], [1.346, 3.314, 25.117], [6.599, 0.648, 24.014], [3.096, 5.902, 24.022], [6.152, 0.751, 15.6], [10.067, 5.95, 17.621], [8.517, 6.589, 15.398], [6.28, 8.489, 21.47], [6.586, 4.664, 19.718], [4.751, 7.17, 21.386], [4.738, 2.328, 21.323], [6.597, 4.46, 25.543], [6.536, 5.978, 21.848], [8.325, 3.921, 18.819], [0.808, 3.701, 18.775], [5.995, 8.593, 12.882], [10.097, 4.459, 25.545], [1.334, 1.95, 17.774], [3.095, 4.46, 25.545], [6.552, 0.876, 21.825], [5.405, 6.473, 16.506], [4.791, 1.421, 16.833], [5.036, 9.927, 13.086], [4.677, 6.152, 12.086], [4.564, 4.252, 20.386], [7.378, 1.18, 17.244], [8.622, 9.21, 20.9], [3.187, 2.904, 18.103], [3.933, 8.441, 17.596], [2.819, 3.841, 15.338], [3.438, 8.832, 12.669], [8.117, 6.146, 19.802], [3.16, 5.771, 17.963], [0.596, 5.72, 15.041], [5.006, 2.456, 14.419], [2.578, 2.825, 20.936], [0.096, 7.8, 19.616], [5.786, 3.626, 18.117], [0.105, 8.324, 15.988], [1.01, 0.852, 19.372], [6.444, 6.03, 11.056], [3.366, 2.858, 14.102], [8.589, 2.264, 18.189], [6.894, 10.019, 20.658], [10.169, 0.044, 16.189], [10.08, 6.659, 16.017], [4.48, 6.886, 17.835]]}, "structure_after_r2SCAN": {"cell_angstrom": [10.5, 10.5, 31.0], "elements": "O Si O O O O Si O O O Si O O Si O O Si Si Si O O Si O O O Si Si O Si O O O Si O O Si Si O O Si O Si O Si O O O O Si Si O O Si O O Si O O Si O O O O O O O Si O O O Si O O O Hf O O O O O Hf O O Hf O O Hf O O O Hf O O O Hf O O O Hf O Hf O O O O O O O O O O O Hf O O Hf Hf Hf O O Hf O O Hf Hf Hf Hf Hf Hf Hf O O O Hf Hf Hf O O O O O O Hf O O O O Tc O O O O O O O O O O O O O O O O O Ga Tc Ga Ga Ga Tc Tc", "tags": "0100100010110011011101001011001101001001100010000001001000010111011011111122122211121122122121122121112221121222221121222221212221111111211112121111111111111111111111111111", "positions_angstrom": [[7.891, 5.193, 6.593], [9.293, 2.02, 10.878], [6.822, 0.282, 8.323], [1.609, 0.13, 8.274], [2.209, 1.139, 10.379], [0.536, 1.276, 6.152], [8.693, 3.921, 7.258], [8.406, 7.182, 8.295], [4.183, 0.935, 12.22], [0.491, 7.145, 8.187], [8.956, 4.694, 10.372], [7.893, 1.822, 10.096], [2.058, 3.404, 5.644], [9.74, 7.282, 9.233], [9.84, 6.048, 10.283], [6.984, 9.112, 10.324], [4.563, 2.6, 8.532], [3.478, 7.58, 11.828], [3.355, 5.253, 11.746], [7.5, 4.641, 11.044], [5.439, 8.671, 8.027], [8.397, 0.348, 13.334], [3.94, 5.146, 5.505], [1.858, 6.798, 5.914], [3.36, 5.114, 10.148], [4.308, 0.776, 6.203], [7.381, 10.376, 17.711], [8.941, 0.441, 14.829], [6.03, 9.64, 9.177], [7.02, 7.79, 6.121], [6.714, 9.836, 16.327], [1.186, 0.599, 16.63], [7.302, 1.797, 8.589], [9.53, 8.568, 10.207], [4.41, 7.724, 5.759], [0.564, 7.515, 6.591], [8.23, 8.571, 11.223], [9.622, 7.086, 5.963], [4.414, 2.258, 5.455], [4.538, 2.806, 18.036], [9.121, 1.421, 12.359], [1.221, 1.483, 9.076], [6.127, 2.892, 8.63], [3.434, 6.524, 6.241], [2.646, 2.12, 14.656], [3.928, 3.719, 7.578], [5.436, 10.142, 5.846], [4.317, 1.161, 7.795], [8.194, 6.815, 6.714], [3.628, 3.622, 5.989], [8.135, 2.38, 7.305], [2.343, 6.451, 12.215], [0.884, 2.815, 6.573], [3.536, 6.479, 7.851], [10.288, 1.383, 9.763], [1.424, 10.497, 6.652], [8.848, 4.271, 8.818], [2.868, 0.084, 5.915], [5.616, 8.594, 6.41], [9.822, 3.532, 11.098], [0.703, 9.109, 6.333], [7.746, 7.157, 11.742], [3.334, 3.89, 12.588], [4.76, 10.318, 10.022], [10.112, 3.799, 6.484], [4.198, 2.477, 10.084], [4.065, 6.405, 9.34], [1.507, 2.741, 8.089], [5.647, 6.265, 9.464], [8.551, 9.467, 12.52], [3.801, 1.003, 10.624], [3.562, 7.728, 10.22], [5.342, 6.968, 19.144], [9.813, 2.396, 16.955], [9.836, 0.879, 23.949], [8.089, 10.263, 23.662], [1.123, 6.213, 19.945], [6.337, 9.941, 25.474], [8.087, 7.539, 23.47], [8.084, 2.289, 23.462], [9.754, 5.381, 19.805], [9.814, 1.133, 21.821], [4.556, 10.358, 14.797], [4.586, 8.793, 25.051], [9.742, 6.468, 21.808], [9.0, 10.088, 17.853], [1.085, 8.795, 25.055], [1.085, 5.016, 23.664], [9.606, 3.852, 21.138], [4.585, 10.264, 23.659], [8.085, 3.54, 25.048], [6.449, 3.554, 21.062], [8.086, 5.014, 23.662], [8.425, 1.483, 19.661], [8.016, 7.645, 21.339], [2.837, 2.248, 25.418], [2.84, 7.499, 25.427], [4.645, 1.981, 19.438], [6.336, 6.128, 23.953], [6.737, 0.64, 13.535], [9.794, 10.207, 20.01], [3.065, 8.252, 20.498], [4.584, 5.016, 23.663], [6.332, 7.5, 25.422], [6.335, 2.248, 25.416], [2.732, 6.32, 21.938], [1.003, 9.896, 21.084], [4.582, 7.54, 23.467], [3.092, 1.08, 21.855], [4.584, 2.29, 23.462], [9.832, 2.247, 25.421], [1.085, 10.265, 23.662], [2.835, 0.879, 23.947], [1.082, 7.542, 23.472], [6.409, 9.996, 18.894], [8.214, 2.542, 21.368], [8.087, 8.792, 25.053], [1.296, 1.665, 21.334], [2.834, 9.941, 25.475], [1.082, 2.292, 23.465], [4.584, 3.54, 25.048], [9.837, 9.939, 25.478], [9.833, 7.497, 25.43], [1.234, 7.803, 21.248], [9.835, 6.13, 23.956], [2.419, 4.783, 19.505], [1.084, 3.542, 25.05], [6.338, 0.877, 23.947], [2.834, 6.13, 23.955], [6.138, 1.081, 15.617], [9.864, 6.38, 17.74], [8.46, 6.521, 15.35], [5.97, 8.584, 21.351], [6.394, 5.027, 19.672], [4.522, 7.141, 21.313], [4.501, 2.66, 21.298], [6.335, 4.688, 25.476], [6.388, 6.194, 21.771], [8.157, 4.18, 18.893], [0.617, 4.04, 18.808], [5.983, 8.706, 12.916], [9.835, 4.688, 25.478], [1.112, 2.246, 17.732], [2.834, 4.688, 25.478], [6.185, 1.153, 21.755], [5.133, 6.978, 16.308], [4.693, 1.922, 16.671], [5.018, 10.031, 13.158], [4.701, 6.284, 12.086], [4.366, 4.925, 20.366], [7.254, 1.514, 17.261], [8.172, 9.651, 21.023], [2.956, 3.316, 17.973], [3.736, 8.866, 17.653], [3.515, 4.609, 15.346], [3.479, 8.927, 12.653], [7.93, 6.426, 19.753], [2.992, 6.165, 17.9], [0.627, 5.952, 15.308], [5.395, 2.808, 14.31], [2.457, 3.299, 20.901], [-0.521, 8.208, 20.092], [5.555, 4.059, 18.068], [-0.198, 8.588, 15.887], [0.723, 1.299, 19.405], [6.474, 6.108, 11.064], [3.745, 3.325, 14.306], [8.504, 2.594, 18.154], [6.404, 10.202, 20.683], [10.063, -0.034, 16.243], [9.933, 6.861, 16.08], [4.302, 7.302, 17.719]]}, "run_times": ["melt and quench of 2 cells with the learned potential PET-MAD, 64 runs (172 atoms): 3,094 to 6,171 s each on 4 vCPUs (AMD EPYC, Intel Xeon).", "r²SCAN relaxation, 128 runs (172 atoms): 133 to 1,219 s each on 16 vCPUs (AMD EPYC, Intel Xeon).", "HSE06 single point, 4 runs (172 atoms): 680 to 1,584 s each on 16 vCPUs (AMD EPYC, Intel Xeon)."]}